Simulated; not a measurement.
{"formula": "C6H4F2", "space_group": "P2_1/c", "property": "band gap under pressure", "method": {"name": "r²SCAN+rVV10, from cells of slightly less and more volume with the shape and atoms relaxed, at 0 K", "program": "dft", "known_error": "In our tests of r²SCAN on nine mostly stiff crystals without moments, the gap's dE/d ln V was on average 1.0 eV from the measured one and its dE/dP 7 meV per GPa, though a soft crystal's error per GPa can be many times that."}, "notes": ["Its molecules, chains or layers are only weakly bound to one another, so the modulus, and any slope per GPa, is rough.", "The remaining notes are on the crystal's structure and ground state.", "In a crystal of molecules, the gap in r²SCAN+rVV10 was typically 35 to 45% narrower than by G₀W₀ in our tests."], "caution": "Some of these results are doubtful; see the notes after them.", "structure": {"cell": {"a": 5.744, "b": 6.085, "c": 6.877, "beta": 100.75}, "sites": [["C", "4e", 0.0612, 0.204, 0.0896], ["C", "4e", 0.1659, 0.66, 0.5108], ["C", "4e", 0.2314, 0.0398, 0.1005], ["H", "4e", 0.1043, 0.1367, 0.6569], ["H", "4e", 0.4104, 0.0654, 0.1799], ["F", "4e", 0.3314, 0.6792, 0.0245]], "relaxed_in": "r²SCAN+rVV10", "starting_structure": "a measured one from the Crystallography Open Database"}, "values": {"gap_slope_with_pressure_meV_per_GPa": -82.4, "gap_slope_with_log_volume_eV": 0.89, "least_direct_gap_slope_with_log_volume_eV": 0.6, "hydrostatic_bulk_modulus_GPa": 10.8}, "ground_state": {"method": "r²SCAN+rVV10", "program": "dft", "energy_above_hull_meV_per_atom": 253, "band_gap_eV": 4.17, "magnetic_order": "none"}, "notes_on_the_results": {"notes": ["With 2% less and more volume (steps of 0.02 in ln V), and the shape and atoms relaxed, the pressure changes by +0.24 and −0.20 GPa, which is a bulk modulus of 10.8 GPa. Each 1% of volume changes a by 0.36%, b by 0.33% and c by 0.32%, and the angles too.", "The r²SCAN+rVV10 gap changes by −18 meV when squeezed and by +18 meV when stretched, so dE/d ln V is 0.89 eV and dE/dP is −82.4 meV per GPa.", "The least direct gap changes by −12 meV when squeezed and by +12 meV when stretched, so its dE/d ln V is 0.60 eV and its dE/dP is −55.2 meV per GPa.", "A slope of under 1 eV in the volume is within the method's error, so even its sign is unsure.", "The remaining notes are on the crystal's structure and ground state.", "Its volume ends 12% smaller and its cell's b ends 7% shorter than in the measured structure from which it began. The calculation leaves out thermal and zero-point expansion."]}, "run_times": {"this_property": ["r²SCAN+rVV10 relaxation in a fixed cell, 9 runs (24 atoms, 160 k-points): from 12 s (2 steps) to 31 s (5 steps) on 16 vCPUs (Intel Xeon), summing to 2.8 min.", "r²SCAN+rVV10 single point with band energies, 3 runs (24 atoms, 40 k-points, bands at 47 k-points): 5 to 9 s each on 16 vCPUs (Intel Xeon), summing to 21 s.", "Together these used 50 vCPU-minutes."]}}